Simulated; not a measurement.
{"formula": "AuIn3Sn2S8", "space_group": "R3m", "property": "band gap", "method": {"name": "HSE06, without phonons or spin–orbit coupling, but for the values that name the coupling", "program": "dft", "known_error": "In our tests on 27 semiconductors to which it gave under 1 eV, HSE06 missed the measured gap by 0.2 eV on average."}, "notes": ["HSE06's band edges were sought on its k-mesh, at points where the ground state's bands lie at or near their edges, and where its own levels pointed to a narrower gap. So a place that symmetry doesn't fix is usually taken from those bands, and is only rough.", "The change that spin–orbit coupling makes to the gap is from HSE06 made self-consistent with it.", "Coordinates of k are in the reciprocal axes of the conventional cell."], "caution": "The crystal's structure or ground state is in some doubt; see the notes after the results.", "values": {"band_gap_eV": 0.1, "gap_type": "indirect", "valence_top_at": "near k = (0.31, 0.38, 0.5)", "conduction_bottom_at": "Γ", "least_direct_gap_eV": 1.11, "least_direct_gap_at": "Γ", "band_gap_with_spin_orbit_eV": 0.09, "least_direct_gap_with_spin_orbit_eV": 1.1}, "structure": {"cell": {"a": 7.955, "c": 18.113}, "sites": [["Au", "3a", 0, 0, 0], ["In", "9b", 0.1644, 0.8356, 0.2125], ["Sn", "3a", 0, 0, 0.372], ["Sn", "3a", 0, 0, 0.7736], ["S", "3a", 0, 0, 0.1369], ["S", "3a", 0, 0, 0.6264], ["S", "9b", 0.1431, 0.8569, 0.4613], ["S", "9b", 0.1765, 0.8235, 0.9581]], "relaxed_in": "r²SCAN", "starting_structure": "a calculated one from the Alexandria database"}, "ground_state": {"method": "r²SCAN", "program": "dft", "energy_above_hull_meV_per_atom": 85, "band_gap_eV": 0.0, "band_gap_with_spin_orbit_eV": 0.0, "magnetic_order": "none"}, "notes_on_the_results": {"notes": ["The remaining notes are on the crystal's structure and ground state.", "The ground state's bands, in r²SCAN, touch or overlap only slightly, and that functional can close a real gap."]}, "run_times": {"this_property": ["HSE06 single point with band energies, 3 runs (14 atoms): from 43 s (3×3×3 k-mesh, bands at 4 k-points) to 65 s (4×4×4 k-mesh, bands at 4 k-points) on 16 vCPUs (AMD EPYC), summing to 2.7 min.", "HSE06+SOC single point with band energies (14 atoms, 50 k-points, bands at 1 k-point): 2.9 min on 32 vCPUs (AMD EPYC).", "Together these used 2.3 vCPU-hours."]}}